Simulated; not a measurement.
{"formula": "CuC3N3H4Cl", "space_group": "P-1", "property": "Bader charges", "method": {"name": "r²SCAN+rVV10, with Bader's analysis of the density", "program": "our DFT code", "known_error": "In our tests on over 100 crystals, our DFT code's and VASP's mean charges of an element differed by 0.01 e in the median, and by about 0.3 e at most, in perchlorates, where our DFT code's match a calculation with all the electrons."}, "notes": ["Sites are numbered by element in the order of the structure's list, and are given only where an element's atoms differ by 0.05 e or more.", "A Bader charge is not an oxidation state: in a salt it's usually smaller, and in an alloy it also counts how the atoms share the space.", "Our own script averages the atoms' charges, and gives any maximum of the density on a bond between two like atoms of a non-metal or metalloid to those atoms.", "The remaining notes are on the crystal's structure and ground state.", "r²SCAN binds monovalent Cu in halides too weakly against divalent Cu and the metal, by 0.3 to 0.5 eV for each Cu atom in our tests against measurement. So it makes the real CuCl, CuBr and CuI unstable, and halides with less Cu too stable.", "r²SCAN+rVV10 puts Cu's and Ag's filled d levels too high, so such a compound's gap is typically 0.6 to 1.1 eV too narrow, and can close."], "values": {"mean_charges_e": {"Cu": 0.71, "C": 0.82, "N": -1.0, "H": 0.14, "Cl": -0.72}, "charges_of_unlike_sites_e": {"C1": 1.07, "C2": 1.06, "C3": 0.34, "N1": -0.83, "N2": -0.82, "N3": -1.35, "H1": 0.18, "H2": 0.09, "H3": 0.18, "H4": 0.1}, "mean_basin_volumes_Å3": {"Cu": 13.5, "C": 8.4, "N": 11.9, "H": 5.4, "Cl": 30.1}}, "structure": {"cell": {"a": 6.503, "b": 6.576, "c": 6.653, "alpha": 81.19, "beta": 66.52, "gamma": 87.49}, "sites": [["Cu", "2i", 0.0062, 0.2683, 0.4738], ["C", "2i", 0.2579, 0.8032, 0.7881], ["C", "2i", 0.3009, 0.1343, 0.7116], ["C", "2i", 0.456, 0.0472, 0.1063], ["N", "2i", 0.1222, 0.8714, 0.6906], ["N", "2i", 0.1487, 0.0843, 0.6436], ["N", "2i", 0.3739, 0.9626, 0.8023], ["H", "2i", 0.28, 0.6453, 0.8477], ["H", "2i", 0.3065, 0.9628, 0.2288], ["H", "2i", 0.3665, 0.2874, 0.6928], ["H", "2i", 0.4163, 0.2088, 0.077], ["Cl", "2i", 0.2804, 0.533, 0.2952]], "relaxed_in": "r²SCAN+rVV10", "starting_structure": "a measured one from the Crystallography Open Database"}, "ground_state": {"method": "r²SCAN+rVV10", "program": "our DFT code", "energy_above_hull_meV_per_atom": 238, "magnetic_order": "none"}, "notes_on_the_results": {"notes": ["The basins leave out 2% of the cell, where the density is under 0.001 electrons per bohr³.", "The remaining notes are on the crystal's structure and ground state.", "Its volume ends 6% smaller than in the measured structure from which it began. The calculation leaves out thermal and zero-point expansion."]}, "run_times": {"this_property": ["Our DFT code, r²SCAN+rVV10 single point with Bader charges (24 atoms, 150 k-points): 20 s on 16 vCPUs (AMD EPYC)."]}}